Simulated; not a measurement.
{"subject": "A step of wet etching: the Si–N bond of Si(NH₂)₂(OH)–N(SiH₃)₂, attacked in water by two HF, with 3 further water molecules", "context": "The cluster is a free molecule that stands for one site of silicon nitride, with no lattice to hold it. The etchant is met in concentrated HF. Clusters and etchants are crossed systematically, so this needn't be a workable etch, and one step's rate isn't a film's etch rate.", "cluster_smiles": "N[Si:1](N)(O)[N:2]([SiH3])[SiH3]", "etchant_smiles": "[FH:3].F", "numbered_atoms": "1 is the centre, 2 leaves it, and 3 or an atom like it attacks. Protons on N, O, S and halogens are free to move, so the names are of the starting forms.", "total_charge": 0, "method": {"search": "A learned potential (OrbMol-v2), with a correction for the solvent that we fitted to DFT, searched at random for the complexes, intermediates and saddles, with protons passing directly or by way of the other molecules. It kept only paths on which the named etchant breaks the named bond, though a water may bind the centre too, and which leave the cluster's other bonds whole. So an attack by another of the molecules, on another bond or on a capping group may be faster. Most of that search ran on a quicker network that we taught to copy the potential, which then refined the lowest. All structures are closed shells, so no path by way of radicals, or of the solid's own electrons and holes, was searched.", "structures_and_vibrations": "B3LYP-D4 in PySCF, in a C-PCM continuum of water with SMD's radii (but at least 2 Å for metals), then converged the lowest candidates, followed each saddle downhill to both its ends by relaxations in short steps, and gave the vibrations, by differences of its forces. Its basis is def2-SVP on H to F, and def2-TZVP on heavier atoms without the main groups' f functions, with diffuse functions on N, chalcogens and halogens. Every structure, vibration and energy here is from DFT or beyond. ", "energies": "Final energies are single points by PySCF, in the def2-TZVPD basis with density fitting, in SMD's continuum of water at 25 °C, with SMD18's radii for Br and I and at least 2 Å for each metal. Elements past Kr have def2's scalar-relativistic core potentials, and there is no other relativity, no spin–orbit coupling and no counterpoise correction. The second continuum is C-PCM, with 1.2 times the van der Waals radii (1.32 Å for H, and at least 2.4 Å for metals) and no surface tensions. The values in a vacuum are on the same structures. There most ions with two or more negative charges don't bind their last electrons, which only the basis holds in. CCSD(T) is a composite estimate of its basis limit in a vacuum, with ωB97M-V's solvation energy added: Hartree–Fock in quadruple zeta, MP2's correlation extrapolated from triple and quadruple zeta (both by PySCF), and Psi4's DLPNO-CCSD(T) less its local MP2 in triple zeta, with its normal cut-offs, but for a tight one on pairs and looser ones on triples. The bases are jun-cc-pV(n+d)Z for H, B to F and Al to Cl, cc-pwCVnZ for the d block, and aug-cc-pwCVnZ less its highest diffuse shell for the heavier p block, with core potentials from Cu on. The d block's outer cores and the heavier p block's d shells are correlated, and other cores are frozen. On 14 small reactions of ours, the local approximation was 0.014 eV (0.6% of their mean size) from canonical CCSD(T) on average, and at most 0.04 eV (3%), and bound every complex a little too weakly.", "charges_and_bond_orders": "Charges, Wiberg's bond orders (both in intrinsic atomic orbitals) and frontier levels are ωB97M-V's in SMD. Atoms are numbered by their lines in that point's own structure, and angles are in degrees.", "free_energies": "A free energy adds to each method's energy the zero-point and thermal terms of a rigid rotor and harmonic oscillator, with Grimme's free-rotor entropy for soft modes, at 1 mol/L. Each state is the lowest arrangement that was found for it, with no symmetry number or entropy of conformers, so values are for one bond. Changes of conformer and of hydrogen bonds, the moves of protons away from an intermediate's centre or within the reactants' and products' complexes, and a metal's uptake of water are all taken to be fast.", "barriers_and_rates": "The barrier is the largest rise in free energy along the path, from the separate reactants, their complex, or any intermediate that is reached before that rise's top. B3LYP-D4, with estimated thermal terms, judges which minima off the path are so reached. But where such a minimum seemed deep enough to raise the barrier, and its way in lay within about 30 kJ/mol of that top, ωB97M-V at 25 °C settles it for all methods. Every method's barrier is along the path that is lowest by ωB97M-V, which needn't be its own lowest. Rates are Eyring's, with no tunnelling or recrossing. The continuum is that of pure water at 25 °C at every temperature, which is a rough stand-in for a hot or concentrated bath, and its own entropy is counted in the energy. Bringing molecules together costs a gas's entropy here, so a barrier from the separate reactants probably grows too fast with temperature, by roughly 15 kJ/mol in 100 K, and these rates give no reliable activation energy."}, "known_errors": "These calculations missed their check against measurements, in every method. On 31 measured rates of molecules in water, ωB97M-V's barriers are 13 kJ/mol (17%) off on average, which is over a hundredfold in rate. It orders 49 of 53 clearly different pairs of molecules' rates rightly, but its differences are about as far off as the measured ones are large. Against 19 etch rates of Si, Ge and their compounds, each taken as one site's barrier, it's 27 kJ/mol (30%) off, and orders only 16 of 21 clear pairs rightly, so it doesn't predict selectivities. Its 22 activation energies are 30 kJ/mol (51%) too low on average. No molecule tested an oxidation, fluoride's attack on Si, or any bond of Si or Ge but Si–O, and nothing tested HfO₂, ZrO₂, a low-k film or any III–V compound but AlN. For Si–N bonds, ωB97M-V's barriers are 38 kJ/mol (40%) too low on average against six etch rates of silicon nitride, and they wrongly make it faster than silica in dilute HF. In our own tests, three new searches in place of the one, with an earlier and less thorough way of following them up, moved 102 barriers by 4 kJ/mol (6%) on average, 13 of them by over 10, and by at most 26. Converging and vibrating the structures again in a triple-zeta basis on every atom moved 21 smaller cases' barriers by 1.2 kJ/mol (1.4%) on average, and by at most 4. The forces leave out the grid's response. Adding it, on a finer grid, moved 34 structures' free energies by 0.3 kJ/mol on average (0.4% of a typical barrier), and by at most 3.", "separate_reactants": {"about": "The zero of every level is the cluster alone at 1 mol/L, and the etchant together with its waters at 1 mol/L, each in the continuum. That leaves out the coming together of HF and HF from a dilute bath, whose free energy is +4 kJ/mol by ωB97M-V at 1 mol/L, from three waters round each.", "cluster": {"centre": "Si2", "centre's_charge": 1.79, "centre's_neighbours": [{"atoms": "Si2–N5", "group": "N(Si)(Si), which leaves", "length_ang": 1.739, "bond_order": 0.7, "charge": -1.34, "hydrogen_bonds_accepted": 0}, {"atoms": "Si2–N1", "group": "NH₂", "length_ang": 1.707, "bond_order": 0.82, "charge": -1.05, "hydrogen_bonds_accepted": 0, "angle_from_the_leaving_atom": 119}, {"atoms": "Si2–N3", "group": "NH₂", "length_ang": 1.704, "bond_order": 0.83, "charge": -1.05, "hydrogen_bonds_accepted": 0, "angle_from_the_leaving_atom": 107}, {"atoms": "Si2–O4", "group": "OH", "length_ang": 1.661, "bond_order": 0.71, "charge": -0.91, "hydrogen_bonds_accepted": 0, "angle_from_the_leaving_atom": 101}], "highest_filled_eV": -9.498, "lowest_empty_eV": 0.801}, "etchant_with_its_waters": {"molecules": "2 HF + 3 H₂O", "highest_filled_eV": -11.835}}, "mechanism": "associative: the centre takes a new group, and the bond breaks afterwards", "lowest_path_found": [{"point": "the reactants' complex", "molecules": "Si₃H₁₂N₃O⁺ + HF₂⁻ + 3 H₂O", "free_energy_at_25_C_kJ_per_mol": {"ωB97M-V": -4.9, "PBE0-D3(BJ)": -9.5, "r²SCAN-D4": -10.2, "LC-ωPBE-D3(BJ)": -6.1, "ωB97M-V in C-PCM": -1.7}, "energy_without_thermal_terms_by_ωB97M-V_kJ_per_mol": -72.2, "centre": "Si2", "centre's_charge": 1.82, "centre's_neighbours": [{"atoms": "Si2–N5", "group": "N(Si)(Si), which leaves", "length_ang": 1.709, "bond_order": 0.79, "charge": -1.33, "hydrogen_bonds_accepted": 0}, {"atoms": "Si2–N1", "group": "NH₃", "length_ang": 1.823, "bond_order": 0.57, "charge": -0.81, "hydrogen_bonds_accepted": 0, "angle_from_the_leaving_atom": 110}, {"atoms": "Si2–N3", "group": "NH₂", "length_ang": 1.689, "bond_order": 0.87, "charge": -1.04, "hydrogen_bonds_accepted": 0, "angle_from_the_leaving_atom": 110}, {"atoms": "Si2–O4", "group": "OH", "length_ang": 1.621, "bond_order": 0.8, "charge": -0.91, "hydrogen_bonds_accepted": 0, "angle_from_the_leaving_atom": 107}]}, {"point": "saddle 1", "what": "Between the two ends of its descents, Si2–F8 forms and H25 moves from F8 to F9.", "unstable_mode_per_cm": "150i", "that_mode_mostly_changes": ["Si2–F8"], "free_energy_at_25_C_kJ_per_mol": {"ωB97M-V": 13.1, "PBE0-D3(BJ)": 14.0, "r²SCAN-D4": 8.2, "LC-ωPBE-D3(BJ)": 14.8, "ωB97M-V in C-PCM": 16.9}, "energy_without_thermal_terms_by_ωB97M-V_kJ_per_mol": -61.2, "centre": "Si2", "centre's_charge": 1.79, "centre's_neighbours": [{"atoms": "Si2–N5", "group": "N(Si)(Si), which leaves", "length_ang": 1.72, "bond_order": 0.75, "charge": -1.33, "hydrogen_bonds_accepted": 0}, {"atoms": "Si2–N1", "group": "NH₃", "length_ang": 1.882, "bond_order": 0.51, "charge": -0.78, "hydrogen_bonds_accepted": 0, "angle_from_the_leaving_atom": 100}, {"atoms": "Si2–N3", "group": "NH₂", "length_ang": 1.713, "bond_order": 0.82, "charge": -1.0, "hydrogen_bonds_accepted": 1, "angle_from_the_leaving_atom": 122}, {"atoms": "Si2–O4", "group": "OH", "length_ang": 1.623, "bond_order": 0.81, "charge": -0.91, "hydrogen_bonds_accepted": 0, "angle_from_the_leaving_atom": 111}, {"atoms": "Si2–F8", "group": "F", "length_ang": 2.345, "bond_order": 0.16, "charge": -0.61, "hydrogen_bonds_accepted": 1, "angle_from_the_leaving_atom": 85}], "other_changing_bonds": [{"atoms": "F8–H25", "length_ang": 1.184, "bond_order": 0.37}, {"atoms": "F9–H25", "length_ang": 1.103, "bond_order": 0.45}]}, {"point": "intermediate 1", "what": "an adduct", "molecules": "Si₃H₁₂N₃OF + HF + 3 H₂O", "free_energy_at_25_C_kJ_per_mol": {"ωB97M-V": -31.1, "PBE0-D3(BJ)": -31.4, "r²SCAN-D4": -37.3, "LC-ωPBE-D3(BJ)": -30.3, "ωB97M-V in C-PCM": -27.2}, "energy_without_thermal_terms_by_ωB97M-V_kJ_per_mol": -112.2, "centre": "Si2", "centre's_charge": 1.81, "centre's_neighbours": [{"atoms": "Si2–N5", "group": "N(Si)(Si), which leaves", "length_ang": 1.762, "bond_order": 0.67, "charge": -1.34, "hydrogen_bonds_accepted": 0}, {"atoms": "Si2–N1", "group": "NH₃", "length_ang": 2.001, "bond_order": 0.41, "charge": -0.77, "hydrogen_bonds_accepted": 0, "angle_from_the_leaving_atom": 91}, {"atoms": "Si2–N3", "group": "NH₂", "length_ang": 1.738, "bond_order": 0.77, "charge": -0.99, "hydrogen_bonds_accepted": 1, "angle_from_the_leaving_atom": 120}, {"atoms": "Si2–O4", "group": "OH", "length_ang": 1.685, "bond_order": 0.69, "charge": -0.87, "hydrogen_bonds_accepted": 1, "angle_from_the_leaving_atom": 114}, {"atoms": "Si2–F8", "group": "F", "length_ang": 1.713, "bond_order": 0.5, "charge": -0.65, "hydrogen_bonds_accepted": 0, "angle_from_the_leaving_atom": 96}]}, {"point": "saddle 2", "what": "Between the two ends of its descents, H25 moves from F9 to O10 and H27 moves from O10 to N3.", "unstable_mode_per_cm": "893i", "that_mode_mostly_changes": ["N3–H27", "O10–H27"], "free_energy_at_25_C_kJ_per_mol": {"ωB97M-V": -16.5, "PBE0-D3(BJ)": -23.0, "r²SCAN-D4": -32.8, "LC-ωPBE-D3(BJ)": -20.7, "ωB97M-V in C-PCM": -9.8}, "energy_without_thermal_terms_by_ωB97M-V_kJ_per_mol": -98.9, "centre": "Si2", "centre's_charge": 1.82, "centre's_neighbours": [{"atoms": "Si2–N5", "group": "N(Si)(Si), which leaves", "length_ang": 1.743, "bond_order": 0.74, "charge": -1.33, "hydrogen_bonds_accepted": 0}, {"atoms": "Si2–N1", "group": "NH₃", "length_ang": 1.977, "bond_order": 0.44, "charge": -0.77, "hydrogen_bonds_accepted": 0, "angle_from_the_leaving_atom": 94}, {"atoms": "Si2–N3", "group": "NH₂", "length_ang": 1.793, "bond_order": 0.65, "charge": -0.91, "hydrogen_bonds_accepted": 1, "angle_from_the_leaving_atom": 119}, {"atoms": "Si2–O4", "group": "OH", "length_ang": 1.676, "bond_order": 0.71, "charge": -0.87, "hydrogen_bonds_accepted": 1, "angle_from_the_leaving_atom": 121}, {"atoms": "Si2–F8", "group": "F", "length_ang": 1.717, "bond_order": 0.49, "charge": -0.63, "hydrogen_bonds_accepted": 0, "angle_from_the_leaving_atom": 93}], "other_changing_bonds": [{"atoms": "N3–H27", "length_ang": 1.336, "bond_order": 0.39}, {"atoms": "F9–H25", "length_ang": 1.375, "bond_order": 0.23}, {"atoms": "O10–H25", "length_ang": 1.056, "bond_order": 0.61}, {"atoms": "O10–H27", "length_ang": 1.187, "bond_order": 0.45}]}, {"point": "intermediate 2", "what": "an adduct", "molecules": "Si₃H₁₃N₃OF⁺ + F⁻ + 3 H₂O", "free_energy_at_25_C_kJ_per_mol": {"ωB97M-V": -72.5, "PBE0-D3(BJ)": -69.6, "r²SCAN-D4": -76.5, "LC-ωPBE-D3(BJ)": -74.0, "ωB97M-V in C-PCM": -59.7}, "energy_without_thermal_terms_by_ωB97M-V_kJ_per_mol": -148.9, "centre": "Si2", "centre's_charge": 1.85, "centre's_neighbours": [{"atoms": "Si2–N5", "group": "N(Si)(Si), which leaves", "length_ang": 1.743, "bond_order": 0.69, "charge": -1.35, "hydrogen_bonds_accepted": 0}, {"atoms": "Si2–N1", "group": "NH₃", "length_ang": 1.931, "bond_order": 0.48, "charge": -0.77, "hydrogen_bonds_accepted": 0, "angle_from_the_leaving_atom": 95}, {"atoms": "Si2–N3", "group": "NH₃", "length_ang": 1.964, "bond_order": 0.44, "charge": -0.76, "hydrogen_bonds_accepted": 0, "angle_from_the_leaving_atom": 93}, {"atoms": "Si2–O4", "group": "OH", "length_ang": 1.632, "bond_order": 0.8, "charge": -0.93, "hydrogen_bonds_accepted": 0, "angle_from_the_leaving_atom": 119}, {"atoms": "Si2–F9", "group": "F", "length_ang": 1.644, "bond_order": 0.59, "charge": -0.59, "hydrogen_bonds_accepted": 0, "angle_from_the_leaving_atom": 115}]}, {"point": "saddle 3", "what": "Between the two ends of its descents, Si2–F8 forms.", "unstable_mode_per_cm": "88i", "that_mode_mostly_changes": ["Si2–F8"], "free_energy_at_25_C_kJ_per_mol": {"ωB97M-V": -50.0, "PBE0-D3(BJ)": -39.9, "r²SCAN-D4": -54.2, "LC-ωPBE-D3(BJ)": -47.8, "ωB97M-V in C-PCM": -37.1}, "energy_without_thermal_terms_by_ωB97M-V_kJ_per_mol": -135.7, "centre": "Si2", "centre's_charge": 1.83, "centre's_neighbours": [{"atoms": "Si2–N5", "group": "N(Si)(Si), which leaves", "length_ang": 1.746, "bond_order": 0.69, "charge": -1.34, "hydrogen_bonds_accepted": 0}, {"atoms": "Si2–N1", "group": "NH₃", "length_ang": 1.921, "bond_order": 0.48, "charge": -0.76, "hydrogen_bonds_accepted": 0, "angle_from_the_leaving_atom": 99}, {"atoms": "Si2–N3", "group": "NH₃", "length_ang": 1.93, "bond_order": 0.48, "charge": -0.75, "hydrogen_bonds_accepted": 0, "angle_from_the_leaving_atom": 99}, {"atoms": "Si2–O4", "group": "OH", "length_ang": 1.664, "bond_order": 0.72, "charge": -0.92, "hydrogen_bonds_accepted": 0, "angle_from_the_leaving_atom": 105}, {"atoms": "Si2–F8", "group": "F", "length_ang": 2.652, "bond_order": 0.1, "charge": -0.66, "hydrogen_bonds_accepted": 3, "angle_from_the_leaving_atom": 172}, {"atoms": "Si2–F9", "group": "F", "length_ang": 1.667, "bond_order": 0.55, "charge": -0.6, "hydrogen_bonds_accepted": 0, "angle_from_the_leaving_atom": 102}]}, {"point": "intermediate 3", "what": "an adduct", "molecules": "Si₃H₁₃N₃OF₂ + 3 H₂O", "free_energy_at_25_C_kJ_per_mol": {"ωB97M-V": -111.8, "PBE0-D3(BJ)": -98.3, "r²SCAN-D4": -110.6, "LC-ωPBE-D3(BJ)": -108.2, "ωB97M-V in C-PCM": -98.7}, "energy_without_thermal_terms_by_ωB97M-V_kJ_per_mol": -202.3, "centre": "Si2", "centre's_charge": 1.83, "centre's_neighbours": [{"atoms": "Si2–N5", "group": "N(Si)(Si), which leaves", "length_ang": 1.817, "bond_order": 0.6, "charge": -1.33, "hydrogen_bonds_accepted": 0}, {"atoms": "Si2–N1", "group": "NH₃", "length_ang": 1.955, "bond_order": 0.45, "charge": -0.75, "hydrogen_bonds_accepted": 0, "angle_from_the_leaving_atom": 92}, {"atoms": "Si2–N3", "group": "NH₃", "length_ang": 1.951, "bond_order": 0.45, "charge": -0.74, "hydrogen_bonds_accepted": 0, "angle_from_the_leaving_atom": 93}, {"atoms": "Si2–O4", "group": "OH", "length_ang": 1.737, "bond_order": 0.58, "charge": -0.88, "hydrogen_bonds_accepted": 1, "angle_from_the_leaving_atom": 92}, {"atoms": "Si2–F8", "group": "F", "length_ang": 1.739, "bond_order": 0.48, "charge": -0.62, "hydrogen_bonds_accepted": 1, "angle_from_the_leaving_atom": 178}, {"atoms": "Si2–F9", "group": "F", "length_ang": 1.712, "bond_order": 0.49, "charge": -0.63, "hydrogen_bonds_accepted": 0, "angle_from_the_leaving_atom": 91}]}, {"point": "saddle 4", "what": "Between the two ends of its descents, H15 moves from O10 to N5 and H26 moves from O12 to O10.", "unstable_mode_per_cm": "894i", "that_mode_mostly_changes": ["O10–H26", "O12–H26"], "free_energy_at_25_C_kJ_per_mol": {"ωB97M-V": -39.1, "PBE0-D3(BJ)": -32.0, "r²SCAN-D4": -52.2, "LC-ωPBE-D3(BJ)": -37.9, "ωB97M-V in C-PCM": -32.7}, "energy_without_thermal_terms_by_ωB97M-V_kJ_per_mol": -119.2, "centre": "Si2", "centre's_charge": 1.84, "centre's_neighbours": [{"atoms": "Si2–N5", "group": "NH(Si)(Si), which leaves", "length_ang": 1.968, "bond_order": 0.46, "charge": -1.11, "hydrogen_bonds_accepted": 0}, {"atoms": "Si2–N1", "group": "NH₃", "length_ang": 1.945, "bond_order": 0.46, "charge": -0.75, "hydrogen_bonds_accepted": 0, "angle_from_the_leaving_atom": 175}, {"atoms": "Si2–N3", "group": "NH₃", "length_ang": 1.951, "bond_order": 0.47, "charge": -0.77, "hydrogen_bonds_accepted": 0, "angle_from_the_leaving_atom": 91}, {"atoms": "Si2–O4", "group": "OH", "length_ang": 1.688, "bond_order": 0.66, "charge": -0.97, "hydrogen_bonds_accepted": 0, "angle_from_the_leaving_atom": 94}, {"atoms": "Si2–F8", "group": "F", "length_ang": 1.691, "bond_order": 0.51, "charge": -0.62, "hydrogen_bonds_accepted": 0, "angle_from_the_leaving_atom": 90}, {"atoms": "Si2–F9", "group": "F", "length_ang": 1.716, "bond_order": 0.48, "charge": -0.63, "hydrogen_bonds_accepted": 0, "angle_from_the_leaving_atom": 88}], "other_changing_bonds": [{"atoms": "N5–H15", "length_ang": 1.076, "bond_order": 0.7}, {"atoms": "O10–H26", "length_ang": 1.219, "bond_order": 0.43}, {"atoms": "O12–H26", "length_ang": 1.206, "bond_order": 0.44}]}, {"point": "intermediate 4", "what": "an adduct", "molecules": "Si₃H₁₄N₃OF₂⁺ + OH⁻ + 2 H₂O", "free_energy_at_25_C_kJ_per_mol": {"ωB97M-V": -40.2, "PBE0-D3(BJ)": -33.1, "r²SCAN-D4": -50.7, "LC-ωPBE-D3(BJ)": -38.5, "ωB97M-V in C-PCM": -33.8}, "energy_without_thermal_terms_by_ωB97M-V_kJ_per_mol": -125.8, "centre": "Si2", "centre's_charge": 1.84, "centre's_neighbours": [{"atoms": "Si2–N5", "group": "NH(Si)(Si), which leaves", "length_ang": 1.951, "bond_order": 0.47, "charge": -1.13, "hydrogen_bonds_accepted": 0}, {"atoms": "Si2–N1", "group": "NH₃", "length_ang": 1.957, "bond_order": 0.45, "charge": -0.76, "hydrogen_bonds_accepted": 0, "angle_from_the_leaving_atom": 174}, {"atoms": "Si2–N3", "group": "NH₃", "length_ang": 1.944, "bond_order": 0.47, "charge": -0.78, "hydrogen_bonds_accepted": 0, "angle_from_the_leaving_atom": 90}, {"atoms": "Si2–O4", "group": "OH", "length_ang": 1.696, "bond_order": 0.65, "charge": -0.96, "hydrogen_bonds_accepted": 0, "angle_from_the_leaving_atom": 94}, {"atoms": "Si2–F8", "group": "F", "length_ang": 1.692, "bond_order": 0.51, "charge": -0.62, "hydrogen_bonds_accepted": 0, "angle_from_the_leaving_atom": 90}, {"atoms": "Si2–F9", "group": "F", "length_ang": 1.716, "bond_order": 0.48, "charge": -0.63, "hydrogen_bonds_accepted": 0, "angle_from_the_leaving_atom": 88}]}, {"point": "saddle 5", "what": "Between the two ends of its descents, H13 moves from N1 to O12.", "unstable_mode_per_cm": "957i", "that_mode_mostly_changes": ["O12–H13", "N1–H13"], "free_energy_at_25_C_kJ_per_mol": {"ωB97M-V": -32.2, "PBE0-D3(BJ)": -28.0, "r²SCAN-D4": -42.5, "LC-ωPBE-D3(BJ)": -32.7, "ωB97M-V in C-PCM": -25.5}, "energy_without_thermal_terms_by_ωB97M-V_kJ_per_mol": -115.9, "centre": "Si2", "centre's_charge": 1.84, "centre's_neighbours": [{"atoms": "Si2–N5", "group": "NH(Si)(Si), which leaves", "length_ang": 2.033, "bond_order": 0.41, "charge": -1.08, "hydrogen_bonds_accepted": 0}, {"atoms": "Si2–N1", "group": "NH₃", "length_ang": 1.853, "bond_order": 0.57, "charge": -0.87, "hydrogen_bonds_accepted": 0, "angle_from_the_leaving_atom": 92}, {"atoms": "Si2–N3", "group": "NH₃", "length_ang": 1.929, "bond_order": 0.48, "charge": -0.77, "hydrogen_bonds_accepted": 0, "angle_from_the_leaving_atom": 174}, {"atoms": "Si2–O4", "group": "OH", "length_ang": 1.729, "bond_order": 0.58, "charge": -0.89, "hydrogen_bonds_accepted": 1, "angle_from_the_leaving_atom": 91}, {"atoms": "Si2–F8", "group": "F", "length_ang": 1.707, "bond_order": 0.5, "charge": -0.62, "hydrogen_bonds_accepted": 0, "angle_from_the_leaving_atom": 87}, {"atoms": "Si2–F9", "group": "F", "length_ang": 1.697, "bond_order": 0.51, "charge": -0.64, "hydrogen_bonds_accepted": 0, "angle_from_the_leaving_atom": 88}], "other_changing_bonds": [{"atoms": "N1–H13", "length_ang": 1.261, "bond_order": 0.47}, {"atoms": "O12–H13", "length_ang": 1.252, "bond_order": 0.4}]}, {"point": "intermediate 5", "what": "an adduct", "molecules": "Si₃H₁₃N₃OF₂ + 3 H₂O", "free_energy_at_25_C_kJ_per_mol": {"ωB97M-V": -45.2, "PBE0-D3(BJ)": -32.1, "r²SCAN-D4": -45.0, "LC-ωPBE-D3(BJ)": -39.0, "ωB97M-V in C-PCM": -38.0}, "energy_without_thermal_terms_by_ωB97M-V_kJ_per_mol": -134.4, "centre": "Si2", "centre's_charge": 1.83, "centre's_neighbours": [{"atoms": "Si2–N5", "group": "NH(Si)(Si), which leaves", "length_ang": 2.071, "bond_order": 0.37, "charge": -1.08, "hydrogen_bonds_accepted": 0}, {"atoms": "Si2–N1", "group": "NH₂", "length_ang": 1.797, "bond_order": 0.66, "charge": -0.99, "hydrogen_bonds_accepted": 1, "angle_from_the_leaving_atom": 93}, {"atoms": "Si2–N3", "group": "NH₃", "length_ang": 1.94, "bond_order": 0.46, "charge": -0.75, "hydrogen_bonds_accepted": 0, "angle_from_the_leaving_atom": 172}, {"atoms": "Si2–O4", "group": "OH", "length_ang": 1.736, "bond_order": 0.57, "charge": -0.88, "hydrogen_bonds_accepted": 1, "angle_from_the_leaving_atom": 90}, {"atoms": "Si2–F8", "group": "F", "length_ang": 1.704, "bond_order": 0.5, "charge": -0.64, "hydrogen_bonds_accepted": 0, "angle_from_the_leaving_atom": 87}, {"atoms": "Si2–F9", "group": "F", "length_ang": 1.726, "bond_order": 0.48, "charge": -0.63, "hydrogen_bonds_accepted": 0, "angle_from_the_leaving_atom": 85}]}, {"point": "saddle 6", "what": "Between the two ends of its descents, Si2–N5 breaks.", "unstable_mode_per_cm": "68i", "that_mode_mostly_changes": ["Si2–N5"], "free_energy_at_25_C_kJ_per_mol": {"ωB97M-V": -41.0, "PBE0-D3(BJ)": -28.5, "r²SCAN-D4": -43.0, "LC-ωPBE-D3(BJ)": -31.4, "ωB97M-V in C-PCM": -35.3}, "energy_without_thermal_terms_by_ωB97M-V_kJ_per_mol": -127.2, "centre": "Si2", "centre's_charge": 1.88, "centre's_neighbours": [{"atoms": "Si2–N5", "group": "NH(Si)(Si), which leaves", "length_ang": 2.656, "bond_order": 0.12, "charge": -1.15, "hydrogen_bonds_accepted": 0}, {"atoms": "Si2–N1", "group": "NH₂", "length_ang": 1.765, "bond_order": 0.72, "charge": -0.99, "hydrogen_bonds_accepted": 1, "angle_from_the_leaving_atom": 86}, {"atoms": "Si2–N3", "group": "NH₃", "length_ang": 1.882, "bond_order": 0.5, "charge": -0.77, "hydrogen_bonds_accepted": 0, "angle_from_the_leaving_atom": 172}, {"atoms": "Si2–O4", "group": "OH", "length_ang": 1.718, "bond_order": 0.61, "charge": -0.88, "hydrogen_bonds_accepted": 1, "angle_from_the_leaving_atom": 87}, {"atoms": "Si2–F8", "group": "F", "length_ang": 1.691, "bond_order": 0.53, "charge": -0.63, "hydrogen_bonds_accepted": 0, "angle_from_the_leaving_atom": 83}, {"atoms": "Si2–F9", "group": "F", "length_ang": 1.69, "bond_order": 0.54, "charge": -0.61, "hydrogen_bonds_accepted": 0, "angle_from_the_leaving_atom": 79}]}, {"point": "the products' complex", "molecules": "SiH₈N₂O₂F₂ + Si₂H₇N + 2 H₂O", "free_energy_at_25_C_kJ_per_mol": {"ωB97M-V": -135.7, "PBE0-D3(BJ)": -119.7, "r²SCAN-D4": -137.8, "LC-ωPBE-D3(BJ)": -129.3, "ωB97M-V in C-PCM": -124.3}, "energy_without_thermal_terms_by_ωB97M-V_kJ_per_mol": -226.0, "centre": "Si2", "centre's_charge": 1.88, "centre's_neighbours": [{"atoms": "Si2–N5", "group": "NH(Si)(Si), which leaves", "length_ang": 4.053, "bond_order": 0, "charge": -1.18, "hydrogen_bonds_accepted": 1}, {"atoms": "Si2–N1", "group": "NH₃", "length_ang": 1.951, "bond_order": 0.44, "charge": -0.75, "hydrogen_bonds_accepted": 0}, {"atoms": "Si2–N3", "group": "NH₃", "length_ang": 1.953, "bond_order": 0.44, "charge": -0.75, "hydrogen_bonds_accepted": 0}, {"atoms": "Si2–O4", "group": "OH", "length_ang": 1.729, "bond_order": 0.59, "charge": -0.9, "hydrogen_bonds_accepted": 1}, {"atoms": "Si2–F8", "group": "F", "length_ang": 1.718, "bond_order": 0.49, "charge": -0.65, "hydrogen_bonds_accepted": 0}, {"atoms": "Si2–F9", "group": "F", "length_ang": 1.714, "bond_order": 0.49, "charge": -0.64, "hydrogen_bonds_accepted": 0}, {"atoms": "Si2–O12", "group": "OH", "length_ang": 1.737, "bond_order": 0.59, "charge": -0.91, "hydrogen_bonds_accepted": 1}]}], "another_path": {"mechanism": "associative: the centre takes a new group, and the bond breaks afterwards", "points": ["the reactants' complex", "saddle 1", "intermediate 1", "saddle 2", "intermediate 2", {"point": "saddle 7", "what": "Between the two ends of its descents, Si2–O11 forms and H29 moves from O11 to F8.", "unstable_mode_per_cm": "70i", "that_mode_mostly_changes": ["Si2–O11"], "free_energy_at_25_C_kJ_per_mol": {"ωB97M-V": -24.1, "PBE0-D3(BJ)": -18.2, "r²SCAN-D4": -26.2, "LC-ωPBE-D3(BJ)": -25.7, "ωB97M-V in C-PCM": -15.4}, "energy_without_thermal_terms_by_ωB97M-V_kJ_per_mol": -106.5, "centre": "Si2", "centre's_charge": 1.83, "centre's_neighbours": [{"atoms": "Si2–N5", "group": "N(Si)(Si), which leaves", "length_ang": 1.747, "bond_order": 0.69, "charge": -1.34, "hydrogen_bonds_accepted": 0}, {"atoms": "Si2–N1", "group": "NH₃", "length_ang": 1.918, "bond_order": 0.49, "charge": -0.75, "hydrogen_bonds_accepted": 0, "angle_from_the_leaving_atom": 99}, {"atoms": "Si2–N3", "group": "NH₃", "length_ang": 1.907, "bond_order": 0.52, "charge": -0.78, "hydrogen_bonds_accepted": 0, "angle_from_the_leaving_atom": 99}, {"atoms": "Si2–O4", "group": "OH", "length_ang": 1.683, "bond_order": 0.68, "charge": -0.86, "hydrogen_bonds_accepted": 1, "angle_from_the_leaving_atom": 106}, {"atoms": "Si2–F9", "group": "F", "length_ang": 1.663, "bond_order": 0.55, "charge": -0.6, "hydrogen_bonds_accepted": 0, "angle_from_the_leaving_atom": 103}, {"atoms": "Si2–O11", "group": "OH₂", "length_ang": 2.802, "bond_order": 0.09, "charge": -0.78, "hydrogen_bonds_accepted": 1, "angle_from_the_leaving_atom": 178}], "other_imaginary_modes_counted_as_real_per_cm": ["14i"]}, {"point": "intermediate 6", "what": "an adduct", "molecules": "Si₃H₁₄N₃O₂F + HF + 2 H₂O", "free_energy_at_25_C_kJ_per_mol": {"ωB97M-V": -66.2, "PBE0-D3(BJ)": -58.6, "r²SCAN-D4": -69.5, "LC-ωPBE-D3(BJ)": -67.3, "ωB97M-V in C-PCM": -62.3}, "energy_without_thermal_terms_by_ωB97M-V_kJ_per_mol": -157.2, "centre": "Si2", "centre's_charge": 1.79, "centre's_neighbours": [{"atoms": "Si2–N5", "group": "N(Si)(Si), which leaves", "length_ang": 1.834, "bond_order": 0.6, "charge": -1.32, "hydrogen_bonds_accepted": 0}, {"atoms": "Si2–N1", "group": "NH₃", "length_ang": 1.969, "bond_order": 0.44, "charge": -0.74, "hydrogen_bonds_accepted": 0, "angle_from_the_leaving_atom": 90}, {"atoms": "Si2–N3", "group": "NH₃", "length_ang": 1.96, "bond_order": 0.44, "charge": -0.75, "hydrogen_bonds_accepted": 0, "angle_from_the_leaving_atom": 91}, {"atoms": "Si2–O4", "group": "OH", "length_ang": 1.762, "bond_order": 0.57, "charge": -0.89, "hydrogen_bonds_accepted": 1, "angle_from_the_leaving_atom": 178}, {"atoms": "Si2–F9", "group": "F", "length_ang": 1.727, "bond_order": 0.47, "charge": -0.63, "hydrogen_bonds_accepted": 0, "angle_from_the_leaving_atom": 89}, {"atoms": "Si2–O11", "group": "OH", "length_ang": 1.752, "bond_order": 0.55, "charge": -0.83, "hydrogen_bonds_accepted": 1, "angle_from_the_leaving_atom": 92}]}, {"point": "saddle 8", "what": "Between the two ends of its descents, H28 moves from O12 to N5 and H29 moves from F8 to O12.", "unstable_mode_per_cm": "1089i", "that_mode_mostly_changes": ["N5–H28", "O12–H28"], "free_energy_at_25_C_kJ_per_mol": {"ωB97M-V": -30.7, "PBE0-D3(BJ)": -27.9, "r²SCAN-D4": -45.0, "LC-ωPBE-D3(BJ)": -36.9, "ωB97M-V in C-PCM": -20.3}, "energy_without_thermal_terms_by_ωB97M-V_kJ_per_mol": -105.5, "centre": "Si2", "centre's_charge": 1.78, "centre's_neighbours": [{"atoms": "Si2–N5", "group": "N(Si)(Si), which leaves", "length_ang": 1.916, "bond_order": 0.52, "charge": -1.22, "hydrogen_bonds_accepted": 1}, {"atoms": "Si2–N1", "group": "NH₃", "length_ang": 2.003, "bond_order": 0.43, "charge": -0.75, "hydrogen_bonds_accepted": 0, "angle_from_the_leaving_atom": 90}, {"atoms": "Si2–N3", "group": "NH₃", "length_ang": 1.99, "bond_order": 0.43, "charge": -0.75, "hydrogen_bonds_accepted": 0, "angle_from_the_leaving_atom": 173}, {"atoms": "Si2–O4", "group": "OH", "length_ang": 1.709, "bond_order": 0.62, "charge": -0.91, "hydrogen_bonds_accepted": 1, "angle_from_the_leaving_atom": 96}, {"atoms": "Si2–F9", "group": "F", "length_ang": 1.725, "bond_order": 0.48, "charge": -0.63, "hydrogen_bonds_accepted": 0, "angle_from_the_leaving_atom": 90}, {"atoms": "Si2–O11", "group": "OH", "length_ang": 1.723, "bond_order": 0.61, "charge": -0.92, "hydrogen_bonds_accepted": 0, "angle_from_the_leaving_atom": 95}], "other_changing_bonds": [{"atoms": "N5–H28", "length_ang": 1.361, "bond_order": 0.37}, {"atoms": "F8–H29", "length_ang": 1.201, "bond_order": 0.35}, {"atoms": "O12–H28", "length_ang": 1.176, "bond_order": 0.47}, {"atoms": "O12–H29", "length_ang": 1.152, "bond_order": 0.48}]}, {"point": "intermediate 7", "what": "an adduct", "molecules": "Si₃H₁₅N₃O₂F⁺ + F⁻ + 2 H₂O", "free_energy_at_25_C_kJ_per_mol": {"ωB97M-V": -58.8, "PBE0-D3(BJ)": -45.3, "r²SCAN-D4": -60.3, "LC-ωPBE-D3(BJ)": -57.4, "ωB97M-V in C-PCM": -48.7}, "energy_without_thermal_terms_by_ωB97M-V_kJ_per_mol": -158.9, "centre": "Si2", "centre's_charge": 1.8, "centre's_neighbours": [{"atoms": "Si2–N5", "group": "NH(Si)(Si), which leaves", "length_ang": 2.023, "bond_order": 0.41, "charge": -1.09, "hydrogen_bonds_accepted": 0}, {"atoms": "Si2–N1", "group": "NH₃", "length_ang": 1.982, "bond_order": 0.46, "charge": -0.76, "hydrogen_bonds_accepted": 0, "angle_from_the_leaving_atom": 88}, {"atoms": "Si2–N3", "group": "NH₃", "length_ang": 1.945, "bond_order": 0.46, "charge": -0.76, "hydrogen_bonds_accepted": 0, "angle_from_the_leaving_atom": 174}, {"atoms": "Si2–O4", "group": "OH", "length_ang": 1.694, "bond_order": 0.65, "charge": -0.96, "hydrogen_bonds_accepted": 0, "angle_from_the_leaving_atom": 91}, {"atoms": "Si2–F9", "group": "F", "length_ang": 1.718, "bond_order": 0.48, "charge": -0.63, "hydrogen_bonds_accepted": 0, "angle_from_the_leaving_atom": 88}, {"atoms": "Si2–O11", "group": "OH", "length_ang": 1.715, "bond_order": 0.62, "charge": -0.92, "hydrogen_bonds_accepted": 0, "angle_from_the_leaving_atom": 91}]}, {"point": "saddle 9", "what": "Between the two ends of its descents, Si2–N5 breaks.", "unstable_mode_per_cm": "28i", "that_mode_mostly_changes": ["Si2–N5"], "free_energy_at_25_C_kJ_per_mol": {"ωB97M-V": -47.8, "PBE0-D3(BJ)": -36.7, "r²SCAN-D4": -53.4, "LC-ωPBE-D3(BJ)": -42.7, "ωB97M-V in C-PCM": -37.8}, "energy_without_thermal_terms_by_ωB97M-V_kJ_per_mol": -136.4, "centre": "Si2", "centre's_charge": 1.87, "centre's_neighbours": [{"atoms": "Si2–N5", "group": "NH(Si)(Si), which leaves", "length_ang": 3.051, "bond_order": 0.06, "charge": -1.18, "hydrogen_bonds_accepted": 0}, {"atoms": "Si2–N1", "group": "NH₃", "length_ang": 1.962, "bond_order": 0.47, "charge": -0.76, "hydrogen_bonds_accepted": 0, "angle_from_the_leaving_atom": 79}, {"atoms": "Si2–N3", "group": "NH₃", "length_ang": 1.863, "bond_order": 0.52, "charge": -0.79, "hydrogen_bonds_accepted": 0, "angle_from_the_leaving_atom": 170}, {"atoms": "Si2–O4", "group": "OH", "length_ang": 1.655, "bond_order": 0.74, "charge": -0.94, "hydrogen_bonds_accepted": 0, "angle_from_the_leaving_atom": 78}, {"atoms": "Si2–F9", "group": "F", "length_ang": 1.674, "bond_order": 0.55, "charge": -0.61, "hydrogen_bonds_accepted": 0, "angle_from_the_leaving_atom": 78}, {"atoms": "Si2–O11", "group": "OH", "length_ang": 1.686, "bond_order": 0.7, "charge": -0.91, "hydrogen_bonds_accepted": 0, "angle_from_the_leaving_atom": 89}]}, "the products' complex"]}, "net_reaction": {"about": "That bond's reaction with the neutral reagent, between separate molecules in the continuum with no explicit water, each at 1 mol/L but for water, which is pure. Against eight measured equilibria, ωB97M-V's net reactions are 28 kJ/mol (109%) too favourable for the four in which HF replaces a borate's OH, and 6 (47%) off on average for the rest. Against the NBS tables (Wagman et al., J. Phys. Chem. Ref. Data 11, Suppl. 2, 1982), ωB97M-V in SMD hydrates a lone HF 14 kJ/mol (43%) too weakly, and a water 4 kJ/mol (16%) too strongly, which by itself makes the side with HF too high.", "smiles": "F + N[Si](N)(O)N([SiH3])[SiH3] >> N[Si](N)(O)F + [SiH3]N[SiH3]", "free_energy_at_25_C_kJ_per_mol": {"ωB97M-V": -82.5, "PBE0-D3(BJ)": -77.9, "r²SCAN-D4": -87.3, "LC-ωPBE-D3(BJ)": -76.1, "CCSD(T)": -81.9, "ωB97M-V in C-PCM": -81.8}, "energy_without_thermal_terms_by_ωB97M-V_kJ_per_mol": -68.6}, "other_saddles_or_held_points": {"about": "These are the structures' own B3LYP-D4 energies, with no thermal terms, above the reactants' complex. None is on the paths above.", "list": [{"between": ["the products' complex", "intermediate 4"], "is_a_saddle": true, "energy_kJ_per_mol": -5.2, "changing_bonds_ang": ["Si–N 2.44", "O–H 1.03", "O–H 1.55"]}, {"between": ["intermediate 4", "an adduct"], "is_a_saddle": true, "energy_kJ_per_mol": -2.0, "changing_bonds_ang": ["O–H 1.22", "O–H 1.20"]}, {"between": ["the products' complex", "an adduct"], "is_a_saddle": true, "energy_kJ_per_mol": -1.2, "changing_bonds_ang": ["Si–N 2.61"]}]}, "starts_in_the_search": 9851, "doubts": ["Some of these results are doubtful; see the notes after them."], "series": ["Si–N(SiH₃)₂, with NH₂ or OH on the centre, in which what changes is the number of OH groups on the centre", "Si(NH₂)₂(OH)–N(SiH₃)₂ with each etchant"], "structures_ang": {"the separate cluster": ["N 1.987 1.061 -0.650", "Si 0.442 0.920 0.064", "N -0.591 1.899 -0.873", "O 0.625 1.279 1.675", "N -0.298 -0.651 0.162", "Si -0.706 -1.479 -1.315", "Si -0.677 -1.384 1.695", "H 2.804 0.683 -0.176", "H 2.095 1.005 -1.660", "H -1.601 1.843 -0.770", "H -0.300 2.818 -1.198", "H 1.101 2.090 1.905", "H -0.417 -2.929 -1.187", "H 0.102 -0.922 -2.426", "H -2.144 -1.333 -1.663", "H 0.535 -1.674 2.501", "H -1.361 -2.672 1.405", "H -1.596 -0.552 2.509"], "the reactants' complex": ["N -0.487 0.797 -0.480", "Si 0.370 -0.691 -1.093", "N 0.847 -0.227 -2.645", "O 1.458 -1.049 0.053", "N -0.716 -2.009 -1.172", "Si -1.785 -2.133 -2.556", "Si -0.739 -3.174 0.140", "F 0.593 0.393 3.438", "F -1.256 0.871 2.159", "O 2.494 0.831 1.615", "O -0.761 3.524 1.955", "O 1.286 2.910 0.154", "H -0.860 0.691 0.492", "H -1.272 1.075 -1.081", "H 1.191 0.713 -2.838", "H 1.245 -0.902 -3.295", "H 1.922 -0.354 0.599", "H -1.070 -2.616 -3.762", "H -2.867 -3.089 -2.227", "H -2.375 -0.806 -2.855", "H 0.504 -3.981 0.178", "H -1.886 -4.083 -0.083", "H -0.903 -2.489 1.444", "H 1.900 0.704 2.393", "H -0.284 0.600 2.848", "H 1.837 2.298 0.687", "H 3.401 0.745 1.946", "H -1.516 3.986 1.562", "H -1.051 2.586 2.047", "H 0.161 1.623 -0.416", "H 0.620 3.257 0.792"], "saddle 1": ["N 0.937 -1.726 -0.560", "Si -0.192 -0.236 -0.347", "N 1.006 0.940 -0.689", "O -0.652 -0.570 1.173", "N -1.431 -0.616 -1.478", "Si -2.944 -1.261 -0.887", "Si -1.226 -0.205 -3.160", "F -1.371 1.766 -0.029", "F -1.394 3.038 1.872", "O 0.009 1.111 3.130", "O 3.045 -1.482 1.379", "O 2.436 1.194 1.768", "H 1.726 -1.707 0.125", "H 1.348 -1.809 -1.497", "H 0.689 1.883 -0.900", "H 1.781 0.676 -1.297", "H -0.460 0.061 1.926", "H -3.650 -0.321 0.015", "H -2.724 -2.534 -0.157", "H -3.804 -1.521 -2.067", "H -1.983 -1.164 -3.999", "H 0.216 -0.283 -3.498", "H -1.704 1.167 -3.468", "H 3.105 1.895 1.759", "H -1.386 2.429 0.952", "H 0.930 1.248 2.813", "H -0.480 1.906 2.821", "H 2.843 -1.977 2.187", "H 2.922 -0.534 1.623", "H 1.985 1.231 0.885", "H 0.422 -2.598 -0.394"], "intermediate 1": ["N -0.923 -0.103 -0.768", "Si 0.998 0.111 -0.250", "N 0.754 -1.149 0.921", "O 0.588 1.733 -0.049", "N 1.510 -0.305 -1.883", "Si 1.906 -1.960 -2.214", "Si 1.665 0.962 -3.056", "F 2.572 0.396 0.364", "F -2.432 -1.158 3.451", "O -0.367 0.013 3.217", "O -3.172 0.310 1.239", "O -1.305 2.248 1.961", "H -1.169 0.562 -1.506", "H -1.610 0.044 -0.012", "H 0.029 -1.851 0.783", "H 1.589 -1.584 1.311", "H 1.335 2.280 0.237", "H 2.332 -2.089 -3.628", "H 0.733 -2.847 -1.987", "H 3.002 -2.454 -1.339", "H 0.357 1.623 -3.313", "H 2.163 0.392 -4.330", "H 2.608 2.020 -2.607", "H -4.116 0.383 1.036", "H -1.506 -0.657 3.375", "H -0.649 0.907 2.882", "H 0.082 -0.405 2.425", "H -3.106 -0.284 2.015", "H -1.112 -1.033 -1.153", "H -0.676 2.177 1.210", "H -2.080 1.717 1.670"], "saddle 2": ["N -1.010 -0.207 -0.759", "Si 0.851 0.281 -0.305", "N 0.717 -0.842 1.086", "O 0.260 1.843 -0.178", "N 1.493 -0.311 -1.813", "Si 0.741 -0.152 -3.375", "Si 3.118 -0.961 -1.801", "F 2.395 0.757 0.275", "F -2.316 -1.208 3.442", "O -0.350 0.183 3.130", "O -3.105 -0.010 1.306", "O -1.628 2.252 1.877", "H -1.402 0.384 -1.499", "H -1.675 -0.112 0.033", "H 0.149 -1.678 0.925", "H 1.631 -1.161 1.416", "H 0.941 2.498 0.041", "H 1.783 0.121 -4.394", "H -0.225 0.974 -3.354", "H 0.006 -1.380 -3.779", "H 4.174 0.076 -1.916", "H 3.236 -1.853 -2.984", "H 3.353 -1.770 -0.582", "H -4.041 -0.154 1.103", "H -1.184 -0.437 3.319", "H -0.748 1.039 2.815", "H 0.163 -0.279 2.164", "H -2.904 -0.535 2.137", "H -1.101 -1.177 -1.080", "H -1.016 2.236 1.110", "H -2.309 1.581 1.641"], "intermediate 2": ["N 1.153 -0.096 1.153", "Si 0.680 -0.784 -0.589", "N 0.524 -1.423 -2.439", "O 0.103 0.648 -1.119", "N -0.445 -1.966 0.024", "Si -2.153 -1.632 -0.099", "Si 0.136 -3.471 0.684", "F -0.041 2.809 0.238", "F 2.235 -1.306 -0.690", "O -1.131 4.922 -0.886", "O 2.505 2.560 0.882", "O -1.027 1.562 2.336", "H 1.837 0.678 1.096", "H 0.340 0.289 1.663", "H 1.576 2.769 0.609", "H 0.769 -2.414 -2.536", "H -2.032 4.662 -1.126", "H -2.900 -2.854 0.275", "H -2.563 -0.520 0.794", "H -2.508 -1.250 -1.490", "H 1.298 -3.209 1.572", "H 0.585 -4.402 -0.384", "H -0.945 -4.116 1.462", "H -0.746 2.115 1.563", "H -0.425 -1.316 -2.810", "H 0.047 1.475 -0.553", "H -0.738 4.114 -0.466", "H 3.037 2.692 0.084", "H -1.880 1.185 2.074", "H 1.141 -0.907 -3.075", "H 1.570 -0.815 1.751"], "saddle 3": ["N 0.273 -0.435 1.930", "Si -0.243 -0.190 0.096", "N -0.152 0.248 -1.782", "O -0.771 1.338 0.485", "N -1.692 -1.164 0.078", "Si -3.225 -0.357 0.255", "Si -1.566 -2.885 -0.148", "F 1.978 1.224 -0.219", "F 0.939 -1.314 -0.251", "O 2.787 1.081 2.227", "O 0.655 3.396 -0.687", "O 3.441 -0.384 -1.691", "H 0.433 -1.417 2.174", "H 1.144 0.078 2.165", "H -0.441 2.122 -0.007", "H 0.703 0.779 -1.977", "H 1.307 2.652 -0.580", "H -3.369 0.295 1.581", "H -3.433 0.673 -0.794", "H -4.300 -1.370 0.121", "H -0.691 -3.502 0.883", "H -1.007 -3.230 -1.481", "H -2.915 -3.486 -0.038", "H 2.907 0.237 -1.130", "H -0.127 -0.588 -2.374", "H 2.554 1.228 1.269", "H 2.655 1.940 2.655", "H 0.567 3.524 -1.643", "H 2.986 -1.233 -1.582", "H -0.944 0.818 -2.095", "H -0.453 -0.079 2.560"], "intermediate 3": ["N 0.484 -0.261 2.723", "Si 0.641 -0.239 0.775", "N 1.002 -0.148 -1.140", "O -0.699 0.854 0.608", "N -0.445 -1.685 0.594", "Si -2.159 -1.495 0.707", "Si 0.272 -3.245 0.398", "F 1.719 1.112 0.970", "F 2.013 -1.251 0.938", "O 1.848 3.428 -0.560", "O -1.799 1.686 -1.725", "O 0.472 2.661 -2.881", "H -0.484 -0.148 3.036", "H 0.818 -1.147 3.113", "H -1.435 1.326 -0.875", "H 1.306 0.781 -1.445", "H 1.808 2.628 -0.002", "H -2.779 -0.790 -0.445", "H -2.782 -2.847 0.750", "H -2.590 -0.803 1.952", "H 0.972 -3.752 1.610", "H 1.235 -3.299 -0.734", "H -0.797 -4.233 0.088", "H -0.550 1.727 0.999", "H 1.731 -0.807 -1.426", "H 1.370 3.177 -1.382", "H -0.390 2.316 -2.537", "H -2.218 0.928 -2.159", "H 0.239 3.421 -3.435", "H 0.167 -0.376 -1.686", "H 1.029 0.483 3.170"], "saddle 4": ["N -2.379 0.938 1.438", "Si -1.020 -0.233 0.687", "N 0.320 1.153 0.991", "O -1.353 0.339 -0.866", "N 0.374 -1.485 0.084", "Si -0.216 -2.729 -1.078", "Si 1.377 -2.193 1.404", "F -2.184 -1.454 0.576", "F -0.680 -0.730 2.294", "O 2.117 0.204 -1.115", "O -0.325 3.574 -0.618", "O 0.583 1.683 -2.250", "H -3.264 0.796 0.942", "H -2.560 0.757 2.430", "H 1.073 -0.889 -0.476", "H 0.533 1.279 1.984", "H -0.660 0.815 -1.387", "H 0.981 -3.195 -1.819", "H -0.773 -3.856 -0.303", "H -1.195 -2.173 -2.024", "H 0.572 -3.106 2.235", "H 2.434 -2.983 0.724", "H 2.012 -1.108 2.173", "H 0.562 1.595 -3.213", "H 0.028 2.072 0.613", "H 1.408 0.942 -1.777", "H 2.828 -0.156 -1.663", "H 0.038 2.971 -1.326", "H 0.327 4.283 -0.528", "H 1.211 0.951 0.516", "H -2.167 1.938 1.352"], "intermediate 4": ["N -2.403 0.911 1.577", "Si -1.088 -0.265 0.731", "N 0.287 1.059 1.100", "O -1.383 0.407 -0.798", "N 0.278 -1.494 0.074", "Si -0.274 -2.610 -1.216", "Si 1.205 -2.343 1.358", "F -2.277 -1.447 0.505", "F -0.801 -0.871 2.311", "O 2.058 0.186 -0.859", "O -0.503 3.023 -1.159", "O 1.874 2.342 -2.240", "H -3.336 0.491 1.512", "H -2.227 1.072 2.574", "H 1.043 -0.843 -0.399", "H 0.621 1.037 2.067", "H -1.098 1.334 -0.951", "H 0.934 -3.000 -1.981", "H -0.843 -3.818 -0.577", "H -1.245 -1.978 -2.122", "H 2.246 -3.130 0.648", "H 1.873 -1.353 2.224", "H 0.351 -3.283 2.108", "H 1.809 2.095 -3.174", "H -0.020 2.018 0.907", "H 1.989 1.459 -1.728", "H 2.965 -0.101 -0.683", "H 0.360 2.846 -1.623", "H -1.034 3.537 -1.785", "H 1.109 0.889 0.470", "H -2.472 1.829 1.128"], "saddle 5": ["N -0.371 -0.454 -1.112", "Si 0.535 0.836 -0.138", "N -0.868 2.144 -0.336", "O -0.150 0.186 1.310", "N 2.160 -0.371 0.052", "Si 3.709 0.537 0.287", "Si 1.907 -1.682 1.276", "F 1.421 1.998 0.745", "F 1.213 1.406 -1.586", "O -4.213 -0.920 -0.313", "O -2.384 -1.382 1.764", "O -2.589 0.460 -1.847", "H -1.482 -0.036 -1.536", "H 0.146 -0.759 -1.939", "H 2.249 -0.841 -0.860", "H -1.639 1.788 -0.935", "H 0.038 0.699 2.107", "H 3.797 0.925 1.708", "H 3.797 1.681 -0.633", "H 4.794 -0.426 -0.021", "H 3.092 -2.568 1.151", "H 0.700 -2.456 0.944", "H 1.901 -1.096 2.627", "H -2.680 0.416 -2.810", "H -0.522 3.007 -0.764", "H -4.434 -1.752 -0.757", "H -3.639 -0.414 -0.970", "H -1.605 -0.814 1.566", "H -3.018 -1.219 1.029", "H -1.279 2.403 0.565", "H -0.587 -1.296 -0.573"], "intermediate 5": ["N -0.542 0.003 -1.226", "Si 0.692 0.438 0.006", "N -0.251 2.029 0.593", "O -0.079 -0.570 1.191", "N 1.945 -1.122 -0.529", "Si 3.675 -0.823 -0.114", "Si 1.314 -2.713 0.036", "F 1.520 1.382 -1.145", "F 1.922 0.832 1.151", "O -2.590 1.729 -1.726", "O -3.332 1.710 0.869", "O -2.778 -0.986 1.406", "H -1.800 -0.882 1.329", "H -0.163 -0.078 -2.170", "H 1.890 -1.131 -1.557", "H 0.208 2.464 1.398", "H 0.315 -0.508 2.071", "H 3.866 -1.095 1.323", "H 4.092 0.532 -0.509", "H 4.465 -1.811 -0.892", "H 2.148 -3.743 -0.635", "H -0.084 -2.896 -0.386", "H 1.519 -2.827 1.491", "H -3.109 -0.074 1.263", "H -1.226 1.849 0.864", "H -3.171 1.269 -2.350", "H -3.214 1.778 -0.114", "H -4.083 2.279 1.092", "H -1.820 1.086 -1.554", "H -0.281 2.738 -0.145", "H -1.050 -0.859 -1.031"], "saddle 6": ["N -0.853 -0.226 -0.972", "Si 0.404 0.777 -0.243", "N -0.571 2.334 0.168", "O 0.190 -0.006 1.271", "N 2.062 -1.200 -0.875", "Si 3.671 -0.536 -1.085", "Si 1.752 -2.503 0.255", "F 0.834 1.335 -1.779", "F 1.874 1.400 0.310", "O -2.138 -0.672 2.449", "O -3.186 1.687 1.387", "O -3.343 0.966 -1.282", "H -3.950 0.254 -1.534", "H -0.699 -0.471 -1.948", "H 1.604 -1.369 -1.777", "H -0.029 2.982 0.749", "H 0.823 0.259 1.951", "H 4.239 -0.275 0.256", "H 3.631 0.692 -1.905", "H 4.563 -1.509 -1.774", "H 2.467 -3.746 -0.149", "H 0.307 -2.812 0.295", "H 2.265 -2.104 1.583", "H -2.445 0.525 -1.189", "H -1.452 2.132 0.682", "H -2.489 -1.467 2.020", "H -1.270 -0.497 1.999", "H -3.414 1.433 0.463", "H -2.913 0.840 1.807", "H -0.837 2.854 -0.675", "H -1.095 -1.074 -0.461"], "the products' complex": ["N 1.345 -1.865 -0.049", "Si 1.314 -0.040 -0.738", "N 1.269 1.705 -1.612", "O 0.286 0.483 0.549", "N -2.645 0.413 0.000", "Si -2.880 -1.298 -0.208", "Si -2.755 1.657 -1.210", "F 2.329 -0.561 -2.023", "F -0.043 -0.489 -1.685", "O 3.035 -0.548 2.763", "O 0.216 -0.594 3.013", "O 2.700 0.416 0.204", "H 1.873 -2.498 -0.655", "H 1.774 -1.914 0.880", "H -2.817 0.743 0.954", "H 0.683 1.704 -2.452", "H -0.662 0.448 0.318", "H -4.144 -1.741 0.437", "H -1.777 -2.076 0.409", "H -2.944 -1.587 -1.658", "H -4.017 2.433 -1.085", "H -2.708 1.010 -2.540", "H -1.629 2.616 -1.083", "H 3.530 0.271 -0.270", "H 0.894 2.427 -0.991", "H 2.092 -0.616 3.025", "H 2.976 -0.175 1.850", "H 0.229 -0.171 2.111", "H -0.127 0.090 3.607", "H 2.201 2.013 -1.900", "H 0.402 -2.255 0.040"], "saddle 7": ["N -1.250 -1.055 0.295", "Si 0.025 0.326 -0.088", "N 1.087 1.902 0.074", "O 1.161 -0.604 0.737", "N 0.265 -0.002 -1.787", "Si 1.609 -1.007 -2.253", "Si -0.828 0.688 -2.954", "F 0.668 3.111 2.401", "F -1.283 1.353 -0.082", "O -2.898 -0.244 2.698", "O -0.462 0.894 2.613", "O 1.075 -3.353 1.075", "H -0.822 -1.982 0.389", "H -1.944 -1.124 -0.457", "H -2.086 0.315 2.778", "H 0.975 2.409 1.001", "H 1.992 -0.202 1.025", "H 2.889 -0.484 -1.714", "H 1.453 -2.407 -1.784", "H 1.694 -1.020 -3.733", "H -2.229 0.270 -2.690", "H -0.785 2.173 -2.934", "H -0.445 0.222 -4.306", "H 1.284 -3.706 0.198", "H 0.818 2.576 -0.649", "H 0.157 0.316 3.083", "H -3.582 0.352 2.357", "H 1.202 -2.383 0.979", "H -0.037 1.817 2.629", "H 2.089 1.729 -0.062", "H -1.792 -0.880 1.159"], "intermediate 6": ["N -0.864 -1.591 -0.407", "Si 0.300 -0.020 -0.641", "N 1.478 1.522 -0.915", "O 1.718 -1.049 -0.451", "N -1.175 1.037 -0.909", "Si -1.734 1.318 -2.515", "Si -1.971 1.695 0.473", "F 1.732 1.822 2.272", "F 0.354 -0.344 -2.336", "O 1.932 -2.984 1.377", "O 0.294 0.308 1.080", "O -0.090 -1.806 2.753", "H -1.643 -1.418 0.234", "H -0.366 -2.414 -0.057", "H 1.911 -2.256 0.692", "H 2.411 1.375 -0.520", "H 2.022 -1.412 -1.294", "H -0.715 1.952 -3.396", "H -2.227 0.097 -3.211", "H -2.886 2.261 -2.474", "H -2.455 0.665 1.433", "H -1.171 2.692 1.234", "H -3.189 2.421 0.012", "H 0.674 -2.324 2.389", "H 1.106 2.384 -0.507", "H 0.134 -0.448 1.698", "H 2.809 -2.928 1.786", "H 0.159 -1.587 3.663", "H 1.125 1.182 1.753", "H 1.607 1.706 -1.913", "H -1.280 -1.858 -1.303"], "saddle 8": ["N -2.027 -0.278 -0.077", "Si -0.339 0.799 -0.111", "N -1.496 2.248 0.613", "O 0.005 0.319 1.493", "N 0.587 -0.654 -0.950", "Si 2.336 -0.578 -0.666", "Si 0.175 -0.948 -2.646", "F -0.421 -2.194 2.409", "F -0.883 1.332 -1.658", "O 0.949 2.021 3.347", "O 1.016 1.863 -0.137", "O -0.131 -2.816 0.164", "H -2.688 0.028 -0.797", "H -1.895 -1.284 -0.220", "H 1.594 2.576 2.884", "H -2.212 2.570 -0.045", "H -0.190 -0.586 1.818", "H 3.011 0.392 -1.559", "H 2.870 -1.924 -1.017", "H 2.667 -0.323 0.747", "H -1.281 -1.159 -2.792", "H 0.860 -2.207 -3.046", "H 0.650 0.117 -3.558", "H 0.538 -3.508 0.049", "H -1.971 1.994 1.484", "H 1.102 2.348 -0.968", "H 0.616 1.395 2.652", "H 0.239 -1.828 -0.355", "H -0.257 -2.580 1.284", "H -0.913 3.061 0.832", "H -2.510 -0.196 0.823"], "intermediate 7": ["N -1.498 -0.182 0.269", "Si 0.063 0.962 -0.162", "N -0.843 2.368 0.831", "O 0.908 0.477 1.224", "N 0.813 -0.595 -1.213", "Si 2.609 -0.463 -1.365", "Si 0.018 -0.928 -2.795", "F -0.523 -1.306 2.611", "F -0.860 1.383 -1.549", "O -1.568 1.000 3.415", "O 1.358 1.972 -0.659", "O 0.548 -2.785 0.695", "H -2.353 0.371 0.374", "H -1.718 -0.870 -0.455", "H -2.504 0.865 3.620", "H -1.628 2.798 0.333", "H 0.474 -0.181 1.808", "H 2.914 0.421 -2.507", "H 3.067 -1.834 -1.704", "H 3.262 -0.044 -0.117", "H -1.421 -1.169 -2.567", "H 0.636 -2.163 -3.336", "H 0.274 0.188 -3.721", "H -0.070 -3.490 0.455", "H -1.192 2.026 1.744", "H 1.190 2.432 -1.492", "H -1.216 0.097 3.205", "H 0.664 -1.432 -0.602", "H 0.133 -2.328 1.473", "H -0.178 3.119 1.036", "H -1.360 -0.707 1.152"], "saddle 9": ["N -1.472 -0.052 0.252", "Si -0.037 1.272 0.060", "N -0.999 2.508 1.068", "O 0.865 0.487 1.204", "N 1.107 -1.049 -1.555", "Si 2.793 -0.633 -1.637", "Si 0.090 -1.264 -2.944", "F -0.575 -1.180 2.622", "F -0.747 1.491 -1.441", "O -1.619 1.086 3.489", "O 1.290 2.204 -0.401", "O 0.444 -2.852 0.814", "H -2.404 0.360 0.140", "H -1.408 -0.772 -0.473", "H -2.558 0.954 3.684", "H -1.829 2.882 0.591", "H 0.407 -0.166 1.788", "H 2.950 0.521 -2.554", "H 3.623 -1.745 -2.184", "H 3.313 -0.312 -0.291", "H -1.327 -1.321 -2.503", "H 0.369 -2.520 -3.694", "H 0.300 -0.126 -3.869", "H -0.224 -3.519 0.600", "H -1.319 2.086 1.972", "H 1.172 2.686 -1.231", "H -1.269 0.184 3.264", "H 0.883 -1.680 -0.768", "H 0.036 -2.301 1.529", "H -0.414 3.317 1.309", "H -1.440 -0.547 1.161"]}, "notes_on_the_results": {"doubts": ["For saddle 9: the surface is so flat that the vibrations don't confirm it as a saddle."]}, "run_times": ["search by a learned potential (OrbMol-v2) plus a model of solvation (31 atoms): 935 s on 32 vCPUs (AMD EPYC).", "convergence of saddles, with the descents to their ends, by B3LYP-D4 in C-PCM water, in PySCF, 13 runs (31 atoms): 453 to 1,692 s each on 16 vCPUs (AMD EPYC, Intel Xeon).", "relaxation of the lowest candidates by B3LYP-D4 in C-PCM water, in PySCF, 11 runs (31 atoms): 52 to 781 s each on 16 vCPUs (AMD EPYC, Intel Xeon).", "vibrations by B3LYP-D4 in C-PCM water, in PySCF, 18 runs (31 atoms): 680 to 1,162 s each on 32 vCPUs (AMD EPYC, Intel Xeon).", "def2-TZVPD single points in PySCF, in four functionals in SMD water, and in ωB97M-V also in C-PCM and a vacuum, 23 runs (31 atoms): 522 to 990 s each on 8 vCPUs (AMD EPYC, Intel Xeon).", "search by a learned potential (OrbMol-v2) plus a model of solvation, 2 runs (13 to 18 atoms): 113 to 159 s each on 16 vCPUs (AMD EPYC).", "relaxation of the lowest candidates by B3LYP-D4 in C-PCM water, in PySCF (18 atoms): 172 s on 8 vCPUs (AMD EPYC).", "vibrations by B3LYP-D4 in C-PCM water, in PySCF (18 atoms): 368 s on 16 vCPUs (AMD EPYC).", "relaxation of the lowest candidates by B3LYP-D4 in C-PCM water, in PySCF, 4 runs (2 to 13 atoms): 12 to 132 s each on 4 vCPUs (AMD EPYC).", "vibrations by B3LYP-D4 in C-PCM water, in PySCF, 4 runs (2 to 13 atoms): 7 to 175 s each on 4 vCPUs (AMD EPYC).", "search by a learned potential (OrbMol-v2) plus a model of solvation, 3 runs (2 to 10 atoms): 11 to 133 s each on 4 vCPUs (AMD EPYC).", "def2-TZVPD single points in PySCF, in four functionals in SMD water, and in ωB97M-V also in C-PCM and a vacuum, 5 runs (2 to 18 atoms): 11 to 301 s each on 4 vCPUs (AMD EPYC)."]}